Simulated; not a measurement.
{"formula": "Ba4Te3Se", "space_group": "Cmmm", "property": "lattice thermal conductivity", "of": {"temperature_K": 300}, "method": {"name": "the phonons' Boltzmann equation with three-phonon, four-phonon and isotope scattering, and wave-like tunnelling between branches, on forces from r²SCAN+rVV10", "program": "The DFT code, phono3py 4.13 and FourPhonon 1.3, with our own scripts for the force constants", "known_error": "In our test of r²SCAN near 300 K on 44 crystals that are bonded in three dimensions, it lay typically 13% above single crystals' measured values and 50% above polycrystals', and one in ten was off by a factor of 2."}, "notes": ["Te and Se are ordered here on sites with like surroundings, over which a real sample may mix them at random. The conductivity is the ordered model's. Scattering by disorder is left out, so the disordered alloy's may be several times lower, above all where it mixes unlike masses.", "The conductivity is a mean over directions, for the perfect lattice as it is at 0 K, whether or not that survives to this temperature.", "The force constants were fitted to the forces in 140 randomly displaced supercells, with Born charges found by perturbation theory with r²SCAN.", "The strongest bonds set the cubic forces' share, which says little of a loosely held atom.", "The carriers' medians are weighted by the heat that each mode carries, and that of the free path needn't be the product of the other two. These medians follow whichever modes still carry the heat, so more scattering can raise them.", "Branches are counted from the lowest at each wavevector.", "The phonons' mesh has 1,530 wavevectors, and a listed mode's share of the heat is that of all its equivalent wavevectors together. The modes nearest Γ also stand for the longer waves that the mesh misses, so their shares, and those of the lowest frequencies, depend on the mesh. The four-phonon rates are sampled at random, so the lifetime and share of a mode that is scattered mostly that way can be far off.", "Tunnelling between branches is in the conductivity, and is left out of the shares of the heat and of the medians.", "An element's sites are numbered in the order in which the structure lists them.", "Wavevectors q are in the reciprocal axes of the conventional cell. After ≡ comes the shortest equivalent one.", "The values leave out spin–orbit coupling.", "The remaining notes are on the crystal's structure and ground state.", "The gap in r²SCAN+rVV10 is typically 20 to 30% too narrow, by our tests.", "With spin–orbit coupling a gap in r²SCAN+rVV10 is usually too narrow, so it needn't be nearer the real one than the gap without."], "values": {"conductivity_W_per_m_K": 4.8, "conductivity_by_axis_W_per_m_K": {"a": 4.9, "b": 4.4, "c": 5.1}, "isotopically_pure_conductivity_W_per_m_K": 4.9, "conductivity_in_100_nm_grains_W_per_m_K": 3.3, "conductivity_by_axis_within_one_100_nm_grain_W_per_m_K": {"a": 3.4, "b": 3.0, "c": 3.5}, "frequency_below_which_heat_is_carried_in_100_nm_grains_cm-1": {"50%": 52, "90%": 86}, "percent_of_heat_by_the_lowest_three_branches_in_100_nm_grains": 47, "lattice_thermal_diffusivity_mm2_per_s": 4.8, "isochoric_heat_capacity_MJ_per_m3_K": 0.99, "heat_carriers": {"median_free_path_nm": 30, "median_speed_km_per_s": 1.5, "median_lifetime_ps": 16, "percent_of_heat_capacity_that_carries_half_the_heat": 5.2}, "frequency_below_which_heat_is_carried_cm-1": {"50%": 44, "90%": 81}, "percent_of_heat_by_frequency_cm-1": {"0 to 10": 8, "10 to 20": 11, "20 to 30": 13, "30 to 40": 13, "40 to 50": 15, "50 to 60": 11, "60 to 70": 9, "70 to 80": 10, "80 to 90": 5, "90 to 100": 2, "over 100": 4}, "percent_of_heat_by_branch": {"1": 29, "2": 17, "3": 13, "4": 5, "5": 4, "6": 3, "7 to 24": 28}, "modes_that_carry_the_most_heat": [{"branch": 1, "at": "q = (1/9, 1/5, 1/17)", "equivalent_wavevectors": 8, "frequency_cm-1": 12, "speed_km_per_s": 1.6, "lifetime_ps": 370, "percent_of_heat": 1.9}, {"branch": 2, "at": "q = (0, 1/5, 0)", "equivalent_wavevectors": 2, "frequency_cm-1": 8, "speed_km_per_s": 1.6, "lifetime_ps": 800, "percent_of_heat": 1.5}, {"branch": 1, "at": "q = (0, 1/5, 0)", "equivalent_wavevectors": 2, "frequency_cm-1": 8, "speed_km_per_s": 1.5, "lifetime_ps": 750, "percent_of_heat": 1.4}, {"branch": 1, "at": "q = (0, 0, 1/17)", "equivalent_wavevectors": 2, "frequency_cm-1": 6, "speed_km_per_s": 1.6, "lifetime_ps": 860, "percent_of_heat": 1.4}, {"branch": 1, "at": "q = (1/9, 0, 1/17)", "equivalent_wavevectors": 4, "frequency_cm-1": 9, "speed_km_per_s": 1.5, "lifetime_ps": 530, "percent_of_heat": 1.3}, {"branch": 2, "at": "q = (1/9, 0, 1/17)", "equivalent_wavevectors": 4, "frequency_cm-1": 9, "speed_km_per_s": 1.6, "lifetime_ps": 470, "percent_of_heat": 1.2}, {"branch": 1, "at": "q = (1/9, 0, 0)", "equivalent_wavevectors": 2, "frequency_cm-1": 6, "speed_km_per_s": 1.5, "lifetime_ps": 850, "percent_of_heat": 1.1}, {"branch": 1, "at": "q = (1/9, 2/5, 1/17)", "equivalent_wavevectors": 8, "frequency_cm-1": 17, "speed_km_per_s": 1.5, "lifetime_ps": 200, "percent_of_heat": 0.8}], "heat_capacity_weighted_anharmonic_linewidth_percent_of_frequency": 1.1, "cubic_forces_at_classical_thermal_displacements_percent_of_harmonic": 20, "four_phonon_percent_of_heat_carrying_phonons_scattering": 15, "tunnelling_percent_of_conductivity": 3}, "structure": {"cell": {"a": 9.788, "b": 13.833, "c": 4.888}, "sites": [["Ba", "4g", 0.2403, 0, 0], ["Ba", "4j", 0, 0.2448, 0.5], ["Te", "2c", 0.5, 0, 0.5], ["Te", "4e", 0.25, 0.25, 0], ["Se", "2d", 0, 0, 0.5]], "relaxed_in": "r²SCAN+rVV10", "starting_structure": "a calculated one from the Alexandria database"}, "ground_state": {"method": "r²SCAN+rVV10", "program": "dft", "energy_above_hull_meV_per_atom": 15, "magnetic_order": "none"}, "notes_on_the_results": {"notes": ["The conductivity would be 25% higher without four-phonon scattering, and 2% lower in the relaxation-time approximation.", "Our own correction for the longest sound waves, which phono3py's mesh samples poorly, gives 5% of the conductivity.", "The grains' walls are taken to scatter every phonon. The conductivity in grains includes 0.16 W/(m K) of tunnelling, which was calculated again with the walls' scattering added to the modes' widths. The values by axis within one grain include tunnelling.", "Tunnelling isn't calculated again for the mean values without four-phonon scattering and with one isotope of each element, but is held at 0.16 W/(m K).", "By the fitted force constants, the lowest optical mode at Γ is 44 cm⁻¹, moving the atoms mostly along a, with 53% of its kinetic energy on Ba (31% on Ba1 and 21% on Ba2) and 42% on Te (26% on Te2 and 15% on Te1); and the lowest mode of the waves that double the cell, at the zone-boundary point q = (1, 0, 0) ≡ (0, 1, 0), is 31 cm⁻¹, moving the atoms mostly along a, with 50% of its kinetic energy on Te (50% on Te2) and 50% on Ba (50% on Ba2). Under 40 cm⁻¹ the fit can be off by tens of cm⁻¹, and can hide a weak instability. A mode can be low because its atoms are heavy, so these shares needn't show which atom is held most loosely.", "A separate calculation of its harmonic spectrum, by frozen waves, found no imaginary mode at its own wavevectors."]}, "run_times": {"this_property": ["Drawing of randomly displaced supercells: 1 s on 4 vCPUs (AMD EPYC).", "r²SCAN+rVV10 single point, 110 runs: from 7 s (24 atoms, 8 k-points) to 21 s (40 atoms, 9 k-points) on 16 vCPUs (AMD EPYC), summing to 21 min.", "r²SCAN+rVV10 single point, 34 runs (32 atoms, 4 k-points): 21 to 35 s each on 4 vCPUs (AMD EPYC), summing to 16 min.", "r²SCAN DFPT permittivity and Born charges with their ground state (8 atoms, 54 k-points, further k-points of its own for the field's response): 28 s on 16 vCPUs (AMD EPYC).", "phono3py and FourPhonon, phonon Boltzmann transport with three-phonon scattering and randomly sampled four-phonon processes, after a fit of force constants to given forces (8 atoms, 1,530 three-phonon q-points): 3.9 min on 16 vCPUs (AMD EPYC).", "Together these used 7.8 vCPU-hours."]}}